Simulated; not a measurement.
{"formula": "MnSe2", "space_group": "Pa-3", "property": "band gap and magnetic moments under pressure", "method": {"name": "r²SCAN, from cells of slightly less and more volume with the shape and atoms relaxed, at 0 K", "program": "dft", "known_error": "In our tests of r²SCAN on nine mostly stiff crystals without moments, the gap's dE/d ln V was on average 1.0 eV from the measured one and its dE/dP 7 meV per GPa, though a soft crystal's error per GPa can be many times that, and those tests say nothing of a magnet's slopes."}, "notes": ["The remaining notes are on the crystal's structure and ground state.", "A real form can lie above another if it is made at high pressure or temperature. DFT can also misrank two forms, as r²SCAN puts rutile above anatase, and hcp Co above bcc.", "r²SCAN can choose the wrong magnetic order, or give one to a crystal that really has none."], "caution": "Some of these results are doubtful; see the notes after them.", "structure": {"cell": {"a": 6.407}, "sites": [["Mn", "4a", 0, 0, 0], ["Se", "8c", 0.3924, 0.3924, 0.3924]], "relaxed_in": "r²SCAN", "starting_structure": "a measured one from the Crystallography Open Database"}, "values": {"gap_slope_with_pressure_meV_per_GPa": -61.9, "gap_slope_with_log_volume_eV": 3.48, "least_direct_gap_slope_with_log_volume_eV": null, "log_moment_slope_with_log_volume": 0.24, "hydrostatic_bulk_modulus_GPa": 56.3}, "measured": ["The measured bulk modulus is 56.1 GPa, with its pressure derivative fixed at 4, by x-ray diffraction under pressure (Wang et al., Physics and Chemistry of Minerals, 2020).", "A bulk modulus that is fitted to volumes under pressure depends on how fast the fit lets it rise with pressure, and can be off by several per cent. At room temperature it also tends to lie below its value at 0 K.", "Measured: bulk modulus 56.1 GPa (powder, synchrotron X-ray diffraction in a diamond-anvil cell)."], "ground_state": {"method": "r²SCAN", "program": "dft", "energy_above_hull_meV_per_atom": 47, "band_gap_eV": 0.77, "magnetic_order": "antiferromagnetic"}, "notes_on_the_results": {"notes": ["With 2% less and more volume (steps of 0.02 in ln V), and the shape and atoms relaxed, in the same magnetic order, the pressure changes by +1.17 and −1.08 GPa, which is a bulk modulus of 56.3 GPa.", "The r²SCAN gap changes by −71 meV when squeezed and by +68 meV when stretched, so dE/d ln V is 3.48 eV and dE/dP is −61.9 meV per GPa.", "The least direct gap changes by −98 meV when squeezed and by +54 meV when stretched. Those make no single slope. The squeezed side alone gives a dE/d ln V of 4.92 eV and the stretched side 2.70, and neither counts as a result.", "The integral of the spin density's size, which is 1.56 μB per atom, changes by −0.49% when squeezed and by +0.46% when stretched, so d ln m/d ln V is 0.24.", "The remaining notes are on the crystal's structure and ground state.", "The crystal lies 47 meV per atom above another structure of this formula, one from our own calculations in space group P-3m1.", "In rougher runs, whose k-points may differ, another magnetic order has nearly the lowest one's energy, and a gap in r²SCAN that is about 0.4 eV narrower.", "In its magnetic order, a distortion shifts atoms by up to 0.01 Å, which is averaged out in the structure that is given.", "Without a U, the gap in r²SCAN of a compound with moments on an open d shell can be several times too narrow."]}, "run_times": {"this_property": ["r²SCAN relaxation in a fixed cell, 6 runs (24 atoms, 64 k-points, spin-polarised): from 54 s (3 steps) to 73 s (4 steps) on 16 vCPUs (AMD EPYC), summing to 6.3 min.", "r²SCAN single point with band energies, 3 runs (24 atoms, 64 k-points, bands at 30 k-points, spin-polarised): 48 to 85 s each on 16 vCPUs (AMD EPYC), summing to 3.1 min.", "Together these used 2.5 vCPU-hours."]}}